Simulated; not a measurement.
{"formula": "Si2TeSe3", "space_group": "Cm", "property": "piezoelectric response", "method": {"name": "r²SCAN+rVV10, from the Berry phases and stresses of strained cells, the Born charges and the vibrations at Γ, at 0 K, with the response to a field in r²SCAN", "program": "dft", "known_error": "In our tests of r²SCAN on three crystals like wurtzite, d₃₃ was 2 to 20% from the measured one, and a soft crystal's coefficients, or those whose electrons' and atoms' parts largely cancel, can be much further off."}, "notes": ["The coefficients are the independent ones of one domain, in Voigt's notation, with x along a and y in the plane of a and b. e is for a held strain, and d for a free crystal.", "The values leave out spin–orbit coupling.", "The remaining notes are on the crystal's structure and ground state.", "The gap in r²SCAN+rVV10 is typically 20 to 30% too narrow, by our tests."], "caution": "Some of these results are doubtful; see the notes after them.", "values": {"largest_longitudinal_e_C_per_m2": null, "largest_longitudinal_d_pC_per_N": null, "largest_shear_d_pC_per_N": null, "size_of_hydrostatic_d_pC_per_N": null, "largest_longitudinal_g_mV_m_per_N": null, "largest_thickness_coupling_k2_percent": null, "largest_shear_thickness_coupling_k2_percent": null, "largest_clamped_film_e31f_C_per_m2": null, "largest_harvesting_figure_GPa": null, "e_C_per_m2": null, "d_pC_per_N": null}, "structure": {"cell": {"a": 11.356, "b": 5.985, "c": 6.254, "beta": 122.02}, "sites": [["Si", "4b", 0, 0.2455, 0], ["Te", "2a", 0.3642, 0, 0.6309], ["Se", "2a", 0.1269, 0, 0.9208], ["Se", "2a", 0.6197, 0, 0.3191], ["Se", "2a", 0.88, 0, 0.0957]], "relaxed_in": "r²SCAN+rVV10", "starting_structure": "a calculated one from the Open Quantum Materials Database"}, "ground_state": {"method": "r²SCAN+rVV10", "program": "dft", "energy_above_hull_meV_per_atom": 31, "magnetic_order": "none"}, "notes_on_the_results": {"notes": ["The numbers that follow are only as calculated, and are too unsure to count as results. With the atoms free, the lowest eigenvalue of the elastic constants, which counts a shear's constant twice, is 0.3 GPa, which is within its error of zero, so the calculation can't tell whether the crystal is mechanically stable.", "Piezoelectric stress coefficients, with x along a and y in the plane of a and b: e₁₁ = −0.01, e₁₂ = 0.00, e₁₃ = 0.02, e₁₅ = 0.03, e₂₄ = 0.03, e₂₆ = 0.00, e₃₁ = 0.02, e₃₂ = 0.03, e₃₃ = 0.03 and e₃₅ = 0.01 C/m².", "Elastic constants, with the atoms free and no field: C₁₁ = 19.7, C₁₂ = 2.7, C₁₃ = 4.6, C₂₂ = 89.9, C₂₃ = 2.7, C₃₃ = 18.7, C₄₄ = 3.8, C₅₅ = 4.5, C₆₆ = 3.0, C₁₅ = −4.8, C₂₅ = 4.0, C₃₅ = 4.1 and C₄₆ = 3.2 GPa.", "The longitudinal e is largest in size along (x, y, z) = (0.52, 0.34, 0.79), at +0.05 C/m². Of that, −0.01 comes from the electrons with the atoms held, and +0.06 from the atoms' shifts, to which the vibration at 365 cm⁻¹ (85% Si and 15% Se, by kinetic energy) gives +0.05.", "A plate's most nearly longitudinal thickness vibration has a coupling k² of up to 0.3%, with the plate's normal along (x, y, z) = (0.81, 0.00, 0.58). Along it, the static permittivity with the cell held is 5.1, and the stiffness against stretching is 13 GPa. A shear thickness vibration's k² is too unsure to count as a result, since a small error in the forces would change it by more than a quarter.", "A clamped film's transverse coefficient e₃₁,f is too unsure to count as a result, since a small error in the forces would change it by more than a quarter.", "The strain coefficients d are too unsure to count one by one, since together they would change by more than a quarter with C₁₁, C₂₂, … C₆₆ each 1 GPa stiffer and the vibrations stiffer by their likely error. Most of that change comes from the elastic constants. So stiffened, the largest longitudinal d would be 5.0 pC/N, a plate's largest voltage coefficient g would be 88.3 mV m/N and the largest shear coefficient would be 11.5 pC/N. The hydrostatic coefficient, which is the polarisation that an equal pressure on all sides gives, is less sensitive, and is 2.3 pC/N in size.", "No total e here reaches 0.1 C/m², and two programs' values can differ by 0.02 C/m², so e and the figures that follow from it are rough.", "Those oversensitive figures came out as follows: the shear k² 2.4%, e₃₁,f 0.11 C/m², e₃₁,f²/ε 0.1 GPa, the largest longitudinal d 51.4 pC/N, a plate's largest g 740.1 mV m/N and the largest shear coefficient 131.5 pC/N."]}, "run_times": {"this_property": ["r²SCAN+rVV10 finite-difference Γ-point phonons with their ground state (6 atoms, 96 k-points): 67 s on 16 vCPUs (AMD EPYC).", "r²SCAN DFPT permittivity and Born charges with their ground state (6 atoms, 96 k-points, further k-points of its own for the field's response): 24 s on 16 vCPUs (AMD EPYC).", "r²SCAN+rVV10 single point with Berry-phase polarisation, 5 runs (6 atoms, 6×6×6 k-mesh): 59 to 79 s each on 4 vCPUs (AMD EPYC), summing to 5.8 min.", "r²SCAN+rVV10 single point with Berry-phase polarisation, 4 runs (6 atoms, 6×6×6 k-mesh): 28 to 42 s each on 16 vCPUs (AMD EPYC), summing to 2.2 min.", "Together these used 83 vCPU-minutes."]}}